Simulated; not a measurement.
{"property": "hyperfine couplings of a paramagnetic defect, as ESR and ENDOR would see them", "host": "wurtzite ZnO", "formula": "ZnO", "defect": "Mg on a site of Zn next to a vacancy of Zn", "symbol": "Mg_Zn–v_Zn", "charge": 1, "spin_S": "3/2", "method": "Every coupling is calculated by DFT, and not measured, in the plane-wave PAW program VASP 6.6.1 (a patched build), with the tensors as in Szász, Hornos, Marsman and Gali (Phys. Rev. B 88, 075202). Each is under its method's name: the screened hybrid HSE06; DD-PBE0, an unscreened hybrid with a share of 1/ε∞ = 0.229 of exact exchange (with ε∞ from r²SCAN in our DFT code); the meta-GGA r²SCAN; or the GGA PBEsol. With less exact exchange a trapped carrier tends to spread further. The cell has 140 sites, on r²SCAN's lattice from our DFT code, with the Γ point alone, a cutoff of 405 eV and the PAW files Mg_pv, O and Zn_GW. The starting structure and the spin came from an earlier search over sites, shapes and spins, in r²SCAN and HSE06 in our DFT code. HSE06 relaxed it at that spin, aiming at forces under 0.05 eV/Å. Each method was then made self-consistent at that one structure and spin, from HSE06's orbitals. To show the one k-point's error, which is probably smaller in the hybrids, PBEsol was also run on a 2×2×2 Monkhorst–Pack mesh. The contact term includes VASP's perturbative term for the core's polarisation at O, which VASP finds with a GGA's potential in every method. It leaves out the frozen core's polarisation at Mg and Zn. No zero-field splitting is given, since this method can't give one for spins on heavier atoms or on separate anions. The calculation is scalar-relativistic, with no spin–orbit coupling, and so has no g shift and no orbital term. It has no vibrations either. Nuclear spins, moments and abundances are from EasySpin's table, after Stone (IAEA INDC(NDS)-0658 and 0650). For Zn the quadrupole moment is from Stone's later table (INDC(NDS)-0833).", "lab_check": "For nuclei other than transition-metal guests' own, the method passed its check against 73 measured couplings of 45 centres: HSE06's median error in a coupling's size was 7%, with 65 within 30%. DD-PBE0's was 7%, r²SCAN's 10% and PBEsol's 19%. HSE06's median error in 16 measured quadrupole couplings' sizes was 8%, and 58 of 71 centres had the point group of their source's model. Signs weren't checked, and many of the measured values were read from abstracts or from others' tables. Another 8 measured centres have no finished calculation.", "known_error": "In tests in HSE06 on a few centres, the largest coupling of the atom with the most spin changed by up to 7% in a cell twice as large (5 centres, in SiC, AlN, Si₃N₄ and HfO₂), by up to 3% with a higher cutoff and finer grids (9 centres), and by under 1% when relaxed further (10). In the first two of those tests, weaker couplings changed by up to 11% and 6%. All of those were at the Γ point. For five more centres in smaller cells of InGaZnO₄, In₂O₃ and ZnO, three of them at a mean-value point, the higher cutoff and finer grids changed none by over 4%. In narrower gaps the spin reaches further, and the errors are larger: for Se⁺ in Si, in PBEsol, 512 sites on a mesh changed the nearest Si's coupling by about 20%, and a weaker one by over a factor of two. Each PAW file was tested on a few small radicals or free ions, against all-electron X2C in PySCF in the same functional, with the coupling's operator by our own code. Each isotope below has VASP's error in a for the worst test with s-like spin, and for the worst with pure p or d spin, whose a comes from polarisation alone, where there was such a test. Those errors are percentages of the all-electron HSE06 value, and a positive one lies on the side away from zero. With p or d spin, much of r²SCAN's and PBEsol's difference from HSE06 in a is this error in the core's treatment, so b and the atoms' spins compare the functionals more fairly. The field gradients weren't tested in that way. Quadrupole couplings of B, Zn, Ga, Ge and In may be somewhat off. Searching 61 defects again, with three times the random moves, found a lower state at 7 of their 183 stable charges (4%).", "definitions": "Couplings are for H = S·A·I, with the state's whole spin S, and include the sign of the isotope's magnetic moment. The isotropic part a is the contact term. The axial part b is half of the dipolar principal value of largest size, so an axial tensor has a + 2b along its axis and a − b across it. At g = 2, 28.0 MHz splits a line by 1 mT. Vzz is the electric field gradient's principal value of largest size, and η is |Vxx − Vyy|/|Vzz|. In the methods other than HSE06, b and Vzz are from the principal values whose axes lie nearest to HSE06's. An atom's spin is the net spin, in electrons, of all the space that is nearer to it than to any other atom, so a vacancy's is shared among its neighbours. The parts by angular momentum are those within its PAW sphere, which misses much of a diffuse orbital and can take in some of a neighbour's. Places are in Å from the defect's middle. They and the axes are in the Cartesian frame of the primitive cell below. A small v is a vacancy.", "notes": ["In PBEsol on the mesh a level is partly filled, or a filled one lies above an empty one, so there the state isn't a gapped ground state at this spin."], "structure_in_HSE06": {"in_words": "One Mg lies on a 4-fold site of Zn, with 4 O at 1.92 to 1.98 Å. A 4-fold site of Zn is empty, 3.17 Å from the Mg.", "atoms_as_element_x_y_z_spin": ["Mg 0.00 -0.92 1.29 0.00", "O 0.00 0.91 0.73 0.13", "O 1.62 -1.88 0.70 0.00", "O -1.61 -1.88 0.70 0.00", "O 0.00 -0.96 3.27 0.00", "O 0.00 -1.18 -1.99 0.84", "O 1.81 1.97 -2.00 0.84", "O -1.82 1.97 -2.00 0.84"]}, "spin_on_all_atoms_by_element": {"HSE06": {"Mg": 0.0, "O": 2.95, "Zn": 0.06}, "DD-PBE0": {"Mg": 0.0, "O": 2.94, "Zn": 0.07}, "r²SCAN": {"Mg": 0.0, "O": 2.76, "Zn": 0.24}, "PBEsol": {"Mg": 0.0, "O": 2.6, "Zn": 0.4}, "PBEsol on the mesh": {"Mg": 0.0, "O": 2.61, "Zn": 0.39}}, "isotopes": {"²⁵Mg": {"I": "5/2", "γ/2π_MHz/T": -2.608, "Q_barn": 0.199, "natural_abundance_percent": 10.0, "tests_on_radicals": {"with s-like spin": {"all_electron_a_in_HSE06_MHz": -177, "VASP's_error_percent": {"HSE06": 0, "r²SCAN": -6, "PBEsol": 0}}, "VASP's_error_in_b_in_HSE06_percent": 1}}, "¹⁷O": {"I": "5/2", "γ/2π_MHz/T": -5.774, "Q_barn": -0.0256, "natural_abundance_percent": 0.038, "tests_on_radicals": {"with s-like spin": {"all_electron_a_in_HSE06_MHz": -275, "VASP's_error_percent": {"HSE06": 3, "r²SCAN": 15, "PBEsol": 6}}, "with pure p spin": {"all_electron_a_in_HSE06_MHz": -58.8, "VASP's_error_percent": {"HSE06": 5, "r²SCAN": 69, "PBEsol": 19}}, "VASP's_error_in_b_in_HSE06_percent": 2}}, "⁶⁷Zn": {"I": "5/2", "γ/2π_MHz/T": 2.669, "Q_barn": 0.122, "natural_abundance_percent": 4.1, "tests_on_radicals": {"with s-like spin": {"all_electron_a_in_HSE06_MHz": 577, "VASP's_error_percent": {"HSE06": -2, "r²SCAN": -1, "PBEsol": 0}}, "VASP's_error_in_b_in_HSE06_percent": 3}}}, "about_the_shells": "No symmetry was imposed on the runs. The approximate point group has those of the crystal's operations that keep the nearby atoms within 0.07 Å (0.2 Å in a flexible network, if its bonds match), and the main spins and their couplings within 15%, in HSE06 or on a mesh if one was run. Spins and tensors are averaged over it, since the supercell and its k-point often have less symmetry than the defect. Where they split like nuclei by more than that, the group found is too low. A shell is the nuclei of one element that lie about as far from the defect's middle and whose principal values match within about 5% of the largest, by symmetry or by chance. Its values are their mean, and its place, neighbours and axis are those of one of them. Only the defect's own atoms, those with the most spin and the most strongly coupled are given, and none that lies nearly as close to the defect's image in the next cell. The values are for one frozen structure, whose spin can be gathered on fewer atoms than ESR finds. A real centre that hops or tunnels between like distortions shows their average, and one on another of the host's sites may differ.", "approximate_point_group": "Cs", "shells": [{"nucleus": "²⁵Mg", "count": 1, "role": "the defect's own", "place_Å": "0.00 -0.92 1.29", "from_the_nearest_atom_with_the_most_spin_Å": 4.74, "neighbours": "4 O at 1.92 to 1.98 Å", "spin_on_each_atom": {"HSE06": -0.002, "DD-PBE0": -0.002, "r²SCAN": -0.002, "PBEsol": 0.0, "PBEsol on the mesh": 0.0}, "isotropic_a_MHz": {"HSE06": 0.26, "DD-PBE0": 0.28, "r²SCAN": 0.49, "PBEsol": 0.42, "PBEsol on the mesh": 0.38}, "axial_b_MHz": {"HSE06": -0.04, "DD-PBE0": -0.04, "r²SCAN": -0.04, "PBEsol": -0.04, "PBEsol on the mesh": -0.04}, "principal_values_in_HSE06_MHz": [0.34, 0.27, 0.18], "quadrupole_coupling_eQVzz/h_MHz": {"HSE06": -4.5, "DD-PBE0": -4.37, "r²SCAN": -4.15, "PBEsol": -4.17, "PBEsol on the mesh": -4.04}, "η_in_HSE06": 0.43}, {"nucleus": "¹⁷O", "count": 2, "role": "the one with the most spin in HSE06", "place_Å": "-1.82 1.97 -2.00", "neighbours": "3 Zn at 2.00 to 2.01 Å", "spin_on_each_atom": {"HSE06": 0.843, "DD-PBE0": 0.827, "r²SCAN": 0.58, "PBEsol": 0.431, "PBEsol on the mesh": 0.466}, "spin_in_its_sphere_in_HSE06": {"s": 0.013, "p": 0.671}, "isotropic_a_MHz": {"HSE06": -17.7, "DD-PBE0": -16.9, "r²SCAN": -23.6, "PBEsol": -5.89, "PBEsol on the mesh": -6.43}, "core's_part_of_a_in_HSE06_MHz": 35.6, "axial_b_MHz": {"HSE06": -41.2, "DD-PBE0": -40.6, "r²SCAN": -27.8, "PBEsol": -17.8, "PBEsol on the mesh": -20.6}, "principal_values_in_HSE06_MHz": [-100, 23.5, 23.5], "axis_of_b_in_HSE06": "0.81 -0.46 0.37", "quadrupole_coupling_eQVzz/h_MHz": {"HSE06": -13.1, "DD-PBE0": -12.8, "r²SCAN": -6.93, "PBEsol": -2.52, "PBEsol on the mesh": -3.65}, "η_in_HSE06": 0.0}, {"nucleus": "¹⁷O", "count": 1, "place_Å": "0.00 -1.18 -1.99", "from_the_nearest_atom_with_the_most_spin_Å": 3.63, "neighbours": "3 Zn at 2.01 to 2.02 Å", "spin_on_each_atom": {"HSE06": 0.842, "DD-PBE0": 0.826, "r²SCAN": 0.58, "PBEsol": 0.431, "PBEsol on the mesh": 0.464}, "spin_in_its_sphere_in_HSE06": {"s": 0.013, "p": 0.67}, "isotropic_a_MHz": {"HSE06": -17.8, "DD-PBE0": -16.9, "r²SCAN": -23.7, "PBEsol": -5.97, "PBEsol on the mesh": -6.43}, "core's_part_of_a_in_HSE06_MHz": 35.5, "axial_b_MHz": {"HSE06": -41.1, "DD-PBE0": -40.5, "r²SCAN": -27.8, "PBEsol": -17.8, "PBEsol on the mesh": -20.2}, "principal_values_in_HSE06_MHz": [-100.0, 23.4, 23.3], "axis_of_b_in_HSE06": "0.00 0.93 0.36", "quadrupole_coupling_eQVzz/h_MHz": {"HSE06": -13.1, "DD-PBE0": -12.8, "r²SCAN": -6.98, "PBEsol": -2.59, "PBEsol on the mesh": -3.54}, "η_in_HSE06": 0.0}, {"nucleus": "¹⁷O", "count": 1, "place_Å": "0.00 0.91 0.73", "from_the_nearest_atom_with_the_most_spin_Å": 3.44, "neighbours": "2 Zn at 1.91 Å and 1 Mg at 1.92 Å", "spin_on_each_atom": {"HSE06": 0.127, "DD-PBE0": 0.141, "r²SCAN": 0.208, "PBEsol": 0.178, "PBEsol on the mesh": 0.189}, "spin_in_its_sphere_in_HSE06": {"s": 0.004, "p": 0.114}, "isotropic_a_MHz": {"HSE06": -6.85, "DD-PBE0": -7.05, "r²SCAN": -10.1, "PBEsol": -3.85, "PBEsol on the mesh": -4.14}, "core's_part_of_a_in_HSE06_MHz": 6.08, "axial_b_MHz": {"HSE06": -6.22, "DD-PBE0": -6.94, "r²SCAN": -9.28, "PBEsol": -6.86, "PBEsol on the mesh": -7.63}, "principal_values_in_HSE06_MHz": [-19.3, -0.7, -0.56], "axis_of_b_in_HSE06": "0.00 0.00 1.00", "quadrupole_coupling_eQVzz/h_MHz": {"HSE06": 2.28, "DD-PBE0": 2.33, "r²SCAN": 2.8, "PBEsol": 2.62, "PBEsol on the mesh": 2.62}, "η_in_HSE06": 0.55}, {"nucleus": "⁶⁷Zn", "count": 2, "place_Å": "3.31 0.87 -1.24", "from_the_nearest_atom_with_the_most_spin_Å": 2.0, "neighbours": "4 O at 1.94 to 2.00 Å", "spin_on_each_atom": {"HSE06": 0.005, "DD-PBE0": 0.006, "r²SCAN": 0.013, "PBEsol": 0.018, "PBEsol on the mesh": 0.018}, "spin_in_its_sphere_in_HSE06": {"s": -0.005, "p": -0.006, "d": 0.017}, "isotropic_a_MHz": {"HSE06": -6.36, "DD-PBE0": -6.37, "r²SCAN": -7.02, "PBEsol": -5.6, "PBEsol on the mesh": -5.39}, "axial_b_MHz": {"HSE06": -0.62, "DD-PBE0": -0.64, "r²SCAN": -0.7, "PBEsol": -0.58, "PBEsol on the mesh": -0.67}, "principal_values_in_HSE06_MHz": [-7.59, -5.98, -5.51], "axis_of_b_in_HSE06": "-0.01 0.59 0.81", "quadrupole_coupling_eQVzz/h_MHz": {"HSE06": 13.6, "DD-PBE0": 13.5, "r²SCAN": 10.4, "PBEsol": 8.69, "PBEsol on the mesh": 9.14}, "η_in_HSE06": 0.29}, {"nucleus": "⁶⁷Zn", "count": 2, "place_Å": "1.61 3.81 -1.24", "from_the_nearest_atom_with_the_most_spin_Å": 2.0, "neighbours": "4 O at 1.94 to 2.00 Å", "spin_on_each_atom": {"HSE06": 0.005, "DD-PBE0": 0.006, "r²SCAN": 0.013, "PBEsol": 0.018, "PBEsol on the mesh": 0.018}, "spin_in_its_sphere_in_HSE06": {"s": -0.005, "p": -0.006, "d": 0.016}, "isotropic_a_MHz": {"HSE06": -6.29, "DD-PBE0": -6.31, "r²SCAN": -6.95, "PBEsol": -5.52, "PBEsol on the mesh": -5.48}, "axial_b_MHz": {"HSE06": -0.61, "DD-PBE0": -0.63, "r²SCAN": -0.68, "PBEsol": -0.55, "PBEsol on the mesh": -0.64}, "principal_values_in_HSE06_MHz": [-7.51, -5.93, -5.44], "axis_of_b_in_HSE06": "0.51 -0.31 0.80", "quadrupole_coupling_eQVzz/h_MHz": {"HSE06": 13.7, "DD-PBE0": 13.5, "r²SCAN": 10.5, "PBEsol": 8.7, "PBEsol on the mesh": 9.16}, "η_in_HSE06": 0.31}, {"nucleus": "⁶⁷Zn", "count": 2, "place_Å": "1.71 -1.92 -1.24", "from_the_nearest_atom_with_the_most_spin_Å": 3.97, "neighbours": "4 O at 1.94 to 2.01 Å", "spin_on_each_atom": {"HSE06": 0.005, "DD-PBE0": 0.006, "r²SCAN": 0.011, "PBEsol": 0.017, "PBEsol on the mesh": 0.017}, "spin_in_its_sphere_in_HSE06": {"s": -0.005, "p": -0.006, "d": 0.016}, "isotropic_a_MHz": {"HSE06": -6.15, "DD-PBE0": -6.16, "r²SCAN": -6.59, "PBEsol": -5.19, "PBEsol on the mesh": -5.19}, "axial_b_MHz": {"HSE06": -0.59, "DD-PBE0": -0.61, "r²SCAN": -0.66, "PBEsol": -0.55, "PBEsol on the mesh": -0.67}, "principal_values_in_HSE06_MHz": [-7.33, -5.8, -5.32], "axis_of_b_in_HSE06": "-0.51 -0.28 0.82", "quadrupole_coupling_eQVzz/h_MHz": {"HSE06": 14.4, "DD-PBE0": 14.3, "r²SCAN": 11.1, "PBEsol": 9.32, "PBEsol on the mesh": 9.92}, "η_in_HSE06": 0.3}, {"nucleus": "⁶⁷Zn", "count": 2, "place_Å": "-1.61 1.86 -4.00", "from_the_nearest_atom_with_the_most_spin_Å": 2.01, "neighbours": "4 O at 1.94 to 2.01 Å", "spin_on_each_atom": {"HSE06": 0.009, "DD-PBE0": 0.01, "r²SCAN": 0.018, "PBEsol": 0.024, "PBEsol on the mesh": 0.023}, "spin_in_its_sphere_in_HSE06": {"s": -0.005, "p": -0.005, "d": 0.019}, "isotropic_a_MHz": {"HSE06": -6.39, "DD-PBE0": -6.43, "r²SCAN": -7.43, "PBEsol": -5.84, "PBEsol on the mesh": -5.65}, "axial_b_MHz": {"HSE06": 0.77, "DD-PBE0": 0.8, "r²SCAN": 0.93, "PBEsol": 0.81, "PBEsol on the mesh": 0.88}, "principal_values_in_HSE06_MHz": [-7.22, -7.1, -4.86], "axis_of_b_in_HSE06": "-0.56 0.32 0.76", "quadrupole_coupling_eQVzz/h_MHz": {"HSE06": 14.4, "DD-PBE0": 14.2, "r²SCAN": 10.1, "PBEsol": 8.3, "PBEsol on the mesh": 8.23}, "η_in_HSE06": 0.24}], "agreement_between_methods": {"about": "Each is against HSE06. The overlap is 1 − Σ|s − s′|/Σ(|s| + |s′|) over all atoms, and is 1 where their spins are the same. The counts and the mean are over the shells above that have a principal value of 5 MHz or more in HSE06, and the mean is of the changes' sizes, in the principal value whose axis lies nearest to that of HSE06's largest. DD-PBE0 has nearly HSE06's share of exact exchange in this host, so their agreement is little test.", "DD-PBE0": {"overlap_of_the_atoms'_spins": 0.98, "shells_with_the_same_sign_of_a": "7 of 7", "same_strongest_shell": true, "mean_change_in_the_largest_principal_value_percent": 2}, "r²SCAN": {"overlap_of_the_atoms'_spins": 0.74, "shells_with_the_same_sign_of_a": "7 of 7", "same_strongest_shell": false, "mean_change_in_the_largest_principal_value_percent": 19}, "PBEsol": {"overlap_of_the_atoms'_spins": 0.59, "shells_with_the_same_sign_of_a": "7 of 7", "same_strongest_shell": false, "mean_change_in_the_largest_principal_value_percent": 25}}, "host_crystal": {"space_group": "P6_3mc", "primitive_cell_Å": ["3.2354 0.0000 0.0000", "-1.6177 2.8020 0.0000", "0.0000 0.0000 5.2115"], "supercell_matrix": [[2, 4, -1], [1, -3, -1], [-4, -3, -1]], "nearest_image_Å": 12.4}, "run_times": ["a rough start in PBEsol or PBEsol+U, an HSE06 relaxation, and the couplings in HSE06 and then in the three other methods, and in PBEsol on a mesh, in VASP (139 atoms): 6,254 s on 32 vCPUs (AMD EPYC)."]}